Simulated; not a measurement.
{"formula": "NaIn(TeO3)2", "space_group": "Pbca", "property": "relaxed structure and ground state", "method": {"name": "BLYP", "program": "dft", "in_general": "The crystal is relaxed with density functional theory in a plane-wave PAW code, using BLYP, a GGA functional, with spin. DFT starts from a learned potential's guess (PET-MAD or PET-OMat) where that lies near the starting structure, and from the starting structure too where the guess goes far. A few collinear magnetic orders are tried wherever a moment survives, and the relaxation keeps the starting symmetry unless such an order lowers it. All this is at 0 K, for perfectly ordered crystals, without zero-point energy, spin–orbit coupling, a Hubbard U or long-range dispersion forces."}, "values": {"volume_Å3_per_atom": 16.58, "density_g_per_cm3": 4.9, "formation_energy_eV_per_atom": -1.305, "band_gap_eV": 2.87, "least_direct_gap_eV": 2.87, "magnetic_order": "none"}, "structure": {"cell": {"a": 8.612, "b": 14.133, "c": 10.898}, "sites": [["Na", "8c", 0.0973, 0.144, 0.272], ["In", "8c", 0.2054, 0.0156, 0.0052], ["Te", "8c", 0.0285, 0.0783, 0.7179], ["Te", "8c", 0.1572, 0.7486, 0.0199], ["O", "8c", -0.0002, 0.5115, 0.6262], ["O", "8c", 0.091, 0.7329, 0.6826], ["O", "8c", 0.1055, 0.5323, 0.1346], ["O", "8c", 0.1639, 0.1689, 0.0524], ["O", "8c", 0.1816, 0.5561, 0.8335], ["O", "8c", 0.2303, 0.1361, 0.484]], "relaxed_in": "BLYP", "starting_structure": "a measured one from the Crystallography Open Database", "before_relaxation": {"space_group": "Pbca", "cell": {"a": 8.265, "b": 13.568, "c": 10.673}, "sites": [["Na", "8c", 0.1225, 0.145, 0.2648], ["In", "8c", 0.2052, 0.013, 0.0023], ["Te", "8c", 0.0307, 0.0799, 0.7187], ["Te", "8c", 0.1513, 0.7446, 0.0192], ["O", "8c", 0.0008, 0.5136, 0.6263], ["O", "8c", 0.1062, 0.7336, 0.6857], ["O", "8c", 0.1076, 0.533, 0.1338], ["O", "8c", 0.1596, 0.1678, 0.0417], ["O", "8c", 0.1824, 0.5548, 0.8313], ["O", "8c", 0.2391, 0.139, 0.4761]]}}, "measured": ["Measured at 298 K: a = 8.265 Å, b = 13.568 Å and c = 10.673 Å (Bae et al., Inorganic Chemistry, 2014; COD 4341254). The relaxed volume is 10.8% larger. In the measured cell, the relaxed fractional coordinates put every atom within 0.23 Å of its measured place."], "notes_on_the_results": {"notes": ["Relaxed NaIn(TeO₃)₂: space group Pbca, 80 atoms in the primitive cell, 16.58 Å³ per atom, 4.90 g/cm³", "Neighbours: Na has 6 O at 2.43 to 3.00 Å [2 more O at 3.34 to 3.36 Å]. In has 6 O at 2.17 to 2.27 Å [InO₆ octahedron, angles 76 to 103°]. Te1 and Te2 have 3 O at 1.88 to 1.96 Å [TeO₃ trigonal pyramid]. O1 has 1 Te at 1.96 Å, 2 In at 2.24 and 2.27 Å and 1 Na at 2.84 Å. O2 has 1 Te at 1.88 Å and 1 Na at 2.43 Å. O3, O4 and O6 have 1 Te at 1.92 to 1.94 Å, 1 In at 2.17 to 2.26 Å and 1 Na at 2.49 to 2.58 Å. O5 has 1 Te at 1.92 Å, 1 In at 2.18 Å (Te–O–In 135°) and 1 Na at 3.00 Å. The shortest Na–Te distance is 3.32 Å, Na–In 3.55 Å and In–In 3.57 Å.", "Formation energy: −1.305 eV per atom, from bcc Na (space group Im-3m), tetragonal In (space group I4/mmm), trigonal Te (space group P3_121) and O₂ molecules.", "Magnetism: no moments survive from a start with parallel spins.", "Band gap (BLYP): 2.87 eV, direct, at Γ."]}, "run_times": {"this_calculation": ["The learned potential PET-MAD, first guess at the structure, which DFT may not use (80 atoms): 17 s on 4 vCPUs (AMD EPYC).", "BLYP single point, 2 runs (80 atoms): 23 s (12 k-points, spin-polarised) and 26 s (36 k-points) on 16 vCPUs (AMD EPYC).", "BLYP relaxation (80 atoms, 12 k-points, 9 steps): 55 s on 16 vCPUs (AMD EPYC).", "BLYP single point with band energies, 3 runs (80 atoms, 8 k-points): from 22 s (bands at 5 k-points) to 2.2 min (bands at 52 k-points) on 16 vCPUs, summing to 3.2 min.", "Together these used 80 vCPU-minutes."]}}